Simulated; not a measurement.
{"material": "amorphous SiO₂/largely crystalline HfO₂ with an oxide layer of Hg, at 10.9×10¹⁴ cations/cm²", "family": "thinner and thicker dipole layers between amorphous silica and largely crystalline hafnia", "design": {"dopant": "Hg", "codopant": null, "share": 50, "cations": 12}, "added_cations_1e14_per_cm2": {"Hg": 10.88}, "method": "Learned potentials made this structure. NEP89 quenched the two films, and PET-MAD relaxed them, and then, with every mass set to 25 u, melted the middle of the stack at 5000 K, held it at 3200 K for 4.5 ps, cooled it to 1400 K in 9 ps and then to 100 K, and relaxed it. r²SCAN at 500 eV (PAW, Γ point, dipole correction) then relaxed it for up to 12 steps, towards 0.12 eV/Å. Atoms tagged 0 stayed where the potentials put them, and those tagged 2 moved as one body. The undoped stacks' and crystalline oxides' values were calculated beforehand in the DFT code, with the same PAW files. A threshold shift is the vacuum step of a blank, which is the same stack with a layer of HfO₂, less this stack's. The blank's layer has as many cations as this one. What HSE06 adds to the blank is taken from a blank with eight. No cell was tested for whether bonds still join the silica to the hafnia.", "check_against_measurements": "At this dose the method failed its check. With La, Al and Y, mean shifts from the blank were 0.37 V off, where predicting no shift gives 0.29, though the three came out in the measured order. From the stack with no layer, which wasn't the check's zero, they were 0.20 V off. The measured values were interpolated or scaled from other doses, and the other elements and quantities are unchecked at this one. No measured shift was compared for Hg.", "limits": "There is no silicon channel, gate metal or fixed charge, and the layer was put at the interface by hand. The potentials have no explicit long-range electrostatics. PET-MAD's energies favour large dipoles more than r²SCAN's do, so it probably exaggerates differences between layers. The slab's free faces can set its gap. The melt's height is fixed by an assumed volume for each oxide, which the added thickness mostly repeats.", "note": "This is one small glass. Its step scatters from glass to glass by 0.6 to 1.2 V, depending on the layer, so only the mean of many is a prediction. A state's shares are as the DFT code divides it among the atoms, and another division would give other shares.", "zero_of_the_shifts": "The blank only adds HfO₂ to HfO₂, which should shift nothing, yet its vacuum step lies 0.41 ± 0.05 V from that of the stack with no layer, for an unknown cause. So the zero of these shifts is unsure by about that much, and those from the blank were mostly more negative than the measured ones.", "r2SCAN": {"vacuum_step_hafnia_less_silica_eV": -0.779, "slab_gap_eV": 1.361, "highest_filled_state_shares": {"Si": 0.01, "O": 0.77, "Hf": 0.01, "Hg": 0.21}, "lowest_empty_state_shares": {"Si": 0.01, "O": 0.52, "Hf": 0.02, "Hg": 0.45}, "threshold_shift_V": -0.725, "largest_force_left_eV_per_angstrom": 0.07, "dopants": {"Hg": {"effective_coordination_number": 2.62, "oxygen_bond_angstrom": 2.107, "share_of_its_oxygens_on_Si": 0.3, "share_of_its_oxygens_on_Hf": 0.5}}, "Si_O_Si_bridges": 45, "oxygens_on_one_Si": 6, "O_O_bonds": 0}, "structure_from_the_learned_potentials": {"cell_angstrom": [10.5, 10.5, 30.0], "elements": "Si O Si O O O O O O Si O O Si O O O Si O O O Si O O O Si O O O O O Si O Si Si Si Si Si Si O O O O O Si Si O O O Si O O Si O Si Si O O Si O Si O O O O Si O O O O O Si O O Hf O O O O O O O O Hf Hf O Hf O O Hf O O O O O O O O O Hf Hf Hf Hf Hf Hf Hf O Hf O O O O O Hf Hf Hf Hf O O O Hf O O O Hf O O O Hf O O O O O Hf Hf O O O O Hf O Hf O O Hg O Hg O O Hg O O O O Hg Hg Hg O O O O Hg Hg Hg Hg Hg Hg O", "tags": "001010011000010001111111000001010000111000110110110101100110010001101110211221221112112121212112221212111221111211212211222211222212122112121221111111111111111111111111", "positions_angstrom": [[4.132, 8.754, 5.779], [2.688, 8.373, 5.078], [7.661, 10.394, 12.992], [7.721, 10.191, 6.141], [7.346, 9.112, 11.982], [3.812, 10.216, 6.387], [1.936, 1.716, 5.898], [1.992, 1.019, 10.5], [3.338, 9.662, 11.746], [5.612, 3.394, 6.491], [0.353, 2.418, 7.988], [10.269, 0.332, 6.494], [8.254, 7.881, 8.315], [9.222, 2.78, 10.188], [8.756, 3.938, 7.75], [3.432, 5.638, 8.198], [9.342, 2.672, 8.581], [1.914, 3.502, 9.804], [1.723, 7.618, 11.881], [2.553, 1.286, 13.102], [3.188, 8.089, 11.394], [5.943, 4.675, 10.396], [4.241, 1.277, 16.176], [8.751, 10.011, 14.114], [0.407, 1.832, 6.449], [3.043, 1.366, 8.167], [9.001, 9.326, 8.298], [4.945, 4.82, 6.068], [0.233, 7.231, 5.399], [0.576, 8.021, 14.22], [9.237, 6.753, 5.838], [3.349, 7.886, 9.786], [8.638, 3.799, 6.123], [2.546, 6.866, 8.822], [3.883, 5.871, 6.643], [1.753, 7.31, 5.925], [0.51, 8.371, 12.669], [6.576, 4.992, 11.87], [6.698, 2.18, 10.245], [9.83, 2.774, 5.622], [2.514, 5.866, 5.747], [5.71, 3.415, 8.095], [1.486, 6.052, 9.742], [1.67, 4.794, 10.772], [7.04, 8.724, 5.921], [1.072, 1.453, 17.353], [7.645, 3.751, 12.148], [8.46, 1.379, 8.103], [5.6, 3.237, 9.688], [8.247, 1.154, 12.109], [4.424, 7.41, 6.667], [8.091, 7.748, 11.455], [5.634, 8.903, 5.117], [3.888, 5.731, 12.878], [7.973, 2.44, 11.189], [9.16, 6.843, 7.46], [8.917, 5.226, 5.41], [2.747, 2.129, 9.599], [8.0, 7.515, 9.85], [3.354, 1.25, 6.599], [6.888, 8.104, 7.443], [9.61, 7.844, 11.986], [7.098, 3.296, 5.826], [4.581, 2.198, 6.087], [8.854, 0.055, 7.253], [2.946, 4.955, 11.79], [0.738, 9.965, 12.269], [1.863, 7.658, 7.544], [5.648, 10.295, 19.196], [4.254, 7.202, 12.228], [2.105, 0.261, 11.92], [8.114, 7.74, 5.175], [9.163, 1.471, 24.868], [6.888, 1.491, 19.516], [8.055, 4.998, 21.284], [6.354, 1.468, 24.918], [9.164, 4.973, 24.866], [0.384, 10.16, 19.247], [1.424, 3.22, 23.107], [3.919, 8.469, 24.869], [2.827, 6.713, 19.356], [0.352, 6.69, 18.991], [1.646, 8.499, 19.454], [10.458, 10.218, 24.495], [5.64, 3.224, 19.21], [4.237, 3.16, 20.807], [3.914, 1.476, 24.864], [5.344, 4.937, 21.1], [7.791, 1.47, 23.395], [5.378, 1.474, 21.023], [3.955, 6.719, 22.91], [8.063, 8.427, 21.224], [9.17, 8.471, 24.869], [2.811, 1.46, 21.235], [8.604, 6.281, 15.698], [3.911, 4.973, 24.87], [6.353, 4.969, 24.92], [3.949, 3.226, 22.909], [6.781, 4.94, 19.688], [5.208, 6.72, 24.495], [6.786, 8.507, 19.482], [2.543, 4.971, 23.393], [9.511, 3.256, 20.782], [9.446, 6.723, 20.784], [4.224, 6.725, 20.787], [6.674, 3.22, 23.106], [10.461, 6.72, 24.491], [6.627, 8.498, 17.296], [5.627, 6.639, 19.249], [7.489, 1.507, 17.372], [8.072, 1.484, 21.205], [9.2, 3.219, 22.912], [1.669, 4.923, 19.506], [1.499, 1.455, 19.493], [7.791, 4.97, 23.395], [4.233, 10.26, 20.764], [9.203, 10.218, 22.911], [1.104, 4.97, 24.916], [1.911, 8.504, 17.214], [9.495, 10.157, 20.78], [1.104, 1.469, 24.922], [6.36, 8.471, 24.921], [6.677, 10.219, 23.103], [5.203, 3.22, 24.493], [2.819, 8.513, 21.205], [8.105, 6.66, 19.244], [6.679, 6.721, 23.108], [5.211, 10.218, 24.493], [1.427, 10.22, 23.107], [3.954, 10.217, 22.912], [0.132, 8.37, 20.925], [9.204, 6.721, 22.909], [2.191, 4.821, 17.346], [2.546, 8.471, 23.395], [2.54, 1.47, 23.396], [0.075, 1.464, 20.966], [2.82, 4.906, 21.213], [1.43, 6.722, 23.101], [5.955, 4.56, 16.598], [10.454, 3.219, 24.495], [2.917, 3.124, 19.266], [7.796, 8.47, 23.396], [1.111, 8.468, 24.918], [8.138, 10.156, 19.316], [8.742, 8.155, 14.89], [2.881, 10.257, 19.25], [6.128, 6.614, 16.667], [5.339, 8.488, 20.939], [0.402, 3.268, 19.237], [7.707, 3.769, 15.866], [4.22, 2.554, 10.149], [0.114, 5.045, 20.95], [8.144, 3.333, 19.316], [9.634, 3.206, 15.134], [4.497, 0.964, 13.471], [3.99, 3.316, 17.066], [9.772, 6.535, 17.301], [3.271, 5.8, 14.364], [0.289, 4.711, 11.605], [5.352, 4.955, 12.941], [6.361, 0.38, 13.862], [6.03, 10.452, 16.514], [9.525, 1.233, 17.29], [0.743, 3.817, 16.362], [2.396, 7.166, 15.657], [2.836, 10.307, 16.668], [10.256, 3.967, 13.331], [7.368, 6.397, 12.035]]}, "structure_after_r2SCAN": {"cell_angstrom": [10.5, 10.5, 30.0], "elements": "Si O Si O O O O O O Si O O Si O O O Si O O O Si O O O Si O O O O O Si O Si Si Si Si Si Si O O O O O Si Si O O O Si O O Si O Si Si O O Si O Si O O O O Si O O O O O Si O O Hf O O O O O O O O Hf Hf O Hf O O Hf O O O O O O O O O Hf Hf Hf Hf Hf Hf Hf O Hf O O O O O Hf Hf Hf Hf O O O Hf O O O Hf O O O Hf O O O O O Hf Hf O O O O Hf O Hf O O Hg O Hg O O Hg O O O O Hg Hg Hg O O O O Hg Hg Hg Hg Hg Hg O", "tags": "001010011000010001111111000001010000111000110110110101100110010001101110211221221112112121212112221212111221111211212211222211222212122112121221111111111111111111111111", "positions_angstrom": [[4.132, 8.754, 5.779], [2.688, 8.373, 5.078], [7.722, 10.333, 12.914], [7.721, 10.191, 6.141], [7.391, 9.046, 11.932], [3.812, 10.216, 6.387], [1.936, 1.716, 5.898], [2.016, 1.002, 10.473], [3.372, 9.644, 11.745], [5.612, 3.394, 6.491], [0.353, 2.418, 7.988], [10.269, 0.332, 6.494], [8.254, 7.881, 8.315], [9.244, 2.784, 10.185], [8.756, 3.938, 7.75], [3.432, 5.638, 8.198], [9.342, 2.672, 8.581], [1.917, 3.483, 9.736], [1.778, 7.58, 11.848], [2.568, 1.306, 13.038], [3.24, 8.07, 11.389], [6.048, 4.631, 10.368], [4.492, 1.031, 15.807], [8.705, 9.896, 14.116], [0.407, 1.832, 6.449], [3.043, 1.366, 8.167], [9.001, 9.326, 8.298], [4.945, 4.82, 6.068], [0.233, 7.231, 5.399], [0.635, 8.011, 14.173], [9.237, 6.753, 5.838], [3.389, 7.855, 9.783], [8.638, 3.799, 6.123], [2.546, 6.866, 8.822], [3.883, 5.871, 6.643], [1.753, 7.31, 5.925], [0.564, 8.338, 12.624], [6.669, 4.929, 11.847], [6.718, 2.124, 10.248], [9.83, 2.774, 5.622], [2.514, 5.866, 5.747], [5.71, 3.415, 8.095], [1.449, 6.057, 9.686], [1.713, 4.791, 10.677], [7.04, 8.724, 5.921], [1.364, 1.146, 16.948], [7.689, 3.663, 12.164], [8.46, 1.379, 8.103], [5.637, 3.201, 9.682], [8.368, 1.068, 12.038], [4.424, 7.41, 6.667], [8.149, 7.687, 11.423], [5.634, 8.903, 5.117], [3.951, 5.642, 12.736], [8.012, 2.375, 11.175], [9.16, 6.843, 7.46], [8.917, 5.226, 5.41], [2.771, 2.121, 9.589], [8.005, 7.463, 9.83], [3.354, 1.25, 6.599], [6.888, 8.104, 7.443], [9.674, 7.816, 11.914], [7.098, 3.296, 5.826], [4.581, 2.198, 6.087], [8.854, 0.055, 7.253], [3.083, 4.941, 11.556], [0.779, 9.93, 12.224], [1.863, 7.658, 7.544], [5.974, 10.006, 18.731], [4.299, 7.177, 12.237], [2.134, 0.245, 11.89], [8.114, 7.74, 5.175], [9.527, 1.18, 24.423], [7.222, 1.206, 19.078], [8.41, 4.71, 20.829], [6.718, 1.178, 24.474], [9.528, 4.682, 24.421], [0.711, 9.881, 18.84], [1.788, 2.929, 22.662], [4.283, 8.179, 24.424], [3.159, 6.441, 18.921], [0.672, 6.409, 18.55], [1.971, 8.221, 19.068], [10.822, 9.927, 24.05], [5.967, 2.942, 18.755], [4.581, 2.876, 20.373], [4.278, 1.185, 24.419], [5.7, 4.651, 20.66], [8.155, 1.18, 22.95], [5.731, 1.189, 20.574], [4.319, 6.428, 22.465], [8.408, 8.138, 20.769], [9.534, 8.181, 24.424], [3.167, 1.183, 20.792], [8.896, 5.961, 15.274], [4.275, 4.682, 24.425], [6.717, 4.678, 24.475], [4.313, 2.936, 22.464], [7.118, 4.656, 19.251], [5.572, 6.429, 24.05], [7.123, 8.218, 19.051], [2.907, 4.68, 22.948], [9.845, 2.977, 20.339], [9.778, 6.438, 20.345], [4.567, 6.439, 20.347], [7.038, 2.93, 22.661], [10.825, 6.429, 24.046], [6.918, 8.21, 16.847], [5.948, 6.35, 18.795], [7.786, 1.213, 16.952], [8.424, 1.195, 20.747], [9.564, 2.928, 22.467], [1.993, 4.66, 19.09], [1.822, 1.171, 19.081], [8.155, 4.68, 22.95], [4.579, 9.975, 20.322], [9.567, 9.928, 22.466], [1.468, 4.68, 24.472], [2.163, 8.31, 16.874], [9.825, 9.879, 20.346], [1.468, 1.178, 24.478], [6.724, 8.181, 24.476], [7.041, 9.928, 22.658], [5.567, 2.93, 24.048], [3.182, 8.227, 20.771], [8.433, 6.377, 18.79], [7.043, 6.431, 22.664], [5.575, 9.928, 24.048], [1.791, 9.93, 22.662], [4.318, 9.926, 22.467], [0.472, 8.075, 20.507], [9.568, 6.431, 22.464], [2.467, 4.558, 16.961], [2.91, 8.18, 22.95], [2.904, 1.18, 22.951], [0.417, 1.19, 20.543], [3.182, 4.619, 20.763], [1.794, 6.431, 22.656], [6.191, 4.29, 16.194], [10.818, 2.928, 24.05], [3.251, 2.836, 18.824], [8.159, 8.18, 22.951], [1.474, 8.178, 24.473], [8.474, 9.864, 18.864], [8.815, 7.944, 14.711], [3.21, 9.975, 18.828], [6.394, 6.326, 16.268], [5.692, 8.202, 20.496], [0.732, 2.994, 18.806], [7.95, 3.427, 15.601], [4.242, 2.548, 10.149], [0.461, 4.774, 20.519], [8.479, 3.051, 18.86], [9.858, 2.834, 14.908], [4.544, 1.036, 13.327], [4.306, 3.065, 16.748], [10.09, 6.198, 16.863], [3.199, 5.52, 14.146], [0.385, 4.75, 11.584], [5.414, 4.903, 12.874], [6.41, 0.414, 13.679], [6.337, 10.18, 16.096], [9.823, 0.867, 16.869], [1.034, 3.441, 16.071], [2.591, 6.91, 15.467], [3.133, 10.054, 16.296], [10.423, 3.809, 13.223], [7.464, 6.328, 12.028]]}, "run_times": ["melt and quench of 2 cells with the learned potential PET-MAD, 64 runs (168 atoms): 2,185 to 7,542 s each on 4 vCPUs (AMD EPYC, Intel Xeon).", "r²SCAN relaxation, 117 runs (168 atoms): 182 to 1,627 s each on 16 vCPUs (AMD EPYC, Intel Xeon).", "HSE06 single point, 3 runs (168 atoms): 560 to 1,955 s each on 16 vCPUs (AMD EPYC, Intel Xeon)."]}